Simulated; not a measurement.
{"material": "amorphous SiO₂/largely crystalline HfO₂ with an oxide layer of 75% Te and 25% Ga", "family": "dipole layers between amorphous silica and largely crystalline hafnia", "design": {"dopant": "Ga", "codopant": "Te", "share": 75}, "added_cations_1e14_per_cm2": {"Ga": 1.81, "Te": 5.44}, "method": "Learned potentials made this structure. NEP89 quenched the two films, and PET-MAD relaxed them, and then, with every mass set to 25 u, melted the middle of the stack at 5000 K, held it at 3200 K for 4.5 ps, cooled it to 1400 K in 9 ps and then to 100 K, and relaxed it. r²SCAN at 500 eV (PAW, Γ point, dipole correction) then relaxed it for up to 12 steps, towards 0.12 eV/Å. Atoms tagged 0 stayed where the potentials put them, and those tagged 2 moved as one body. The undoped stacks' and crystalline oxides' values were calculated beforehand in the DFT code, with the same PAW files. A threshold shift is the vacuum step of a blank, which is the same stack with a layer of HfO₂, less this stack's.", "check_against_measurements": "This method missed its check: for six elements, differences between mean shifts were 0.32 V off, where 0.25 was allowed and predicting no change gives 0.44. That supports a large change's direction, and not its size. The other quantities are unchecked. No measured shift was compared for Ga. No measured shift was compared for Te.", "limits": "There is no silicon channel, gate metal or fixed charge, and the layer was put at the interface by hand. The potentials have no explicit long-range electrostatics. PET-MAD's energies favour large dipoles more than r²SCAN's do, so it probably exaggerates differences between layers. The slab's free faces can set its gap. The melt's height is fixed by an assumed volume for each oxide, which the added thickness mostly repeats.", "note": "This is one small glass. Its step scatters from glass to glass by 0.6 to 1.2 V, depending on the layer, so only the mean of many is a prediction. A state's shares are as the DFT code divides it among the atoms, and another division would give other shares.", "zero_of_the_shifts": "The blank only adds HfO₂ to HfO₂, which should shift nothing, yet its vacuum step lies 0.26 ± 0.05 V from that of the stack with no layer, for an unknown cause. So the zero of these shifts is unsure by about that much, and those from the blank were mostly more negative than the measured ones.", "threshold_shift_of_all_cells_V": {"mean": -0.64, "standard_error": 0.068, "cells": 127, "mean_from_the_stack_with_no_layer": -0.374}, "r2SCAN": {"vacuum_step_hafnia_less_silica_eV": -1.536, "slab_gap_eV": 3.548, "highest_filled_state_shares": {"O": 0.94, "Si": 0.0, "Hf": 0.04, "Ga": 0.0, "Te": 0.02}, "lowest_empty_state_shares": {"O": 0.44, "Si": 0.01, "Hf": 0.11, "Ga": 0.0, "Te": 0.44}, "threshold_shift_V": -0.139, "largest_force_left_eV_per_angstrom": 0.12, "dopants": {"Ga": {"effective_coordination_number": 3.97, "oxygen_bond_angstrom": 1.842, "share_of_its_oxygens_on_Si": 0.43, "share_of_its_oxygens_on_Hf": 0.29}, "Te": {"effective_coordination_number": 3.46, "oxygen_bond_angstrom": 1.95, "share_of_its_oxygens_on_Si": 0.57, "share_of_its_oxygens_on_Hf": 0.29}}, "Si_O_Si_bridges": 37, "oxygens_on_one_Si": 22, "O_O_bonds": 0}, "structure_from_the_learned_potentials": {"cell_angstrom": [10.5, 10.5, 30.0], "elements": "O O O Si O O O Si Si Si O O O O Si O O O O O O O O O O Si Si O O O Si Si O Si O O Si O O O Si Si Si O Si O O Si O O O O O O O O Si O Si O O Si Si O Si O Si Si O Si O O O Hf O O Hf O O Hf O O O Hf O O Hf Hf Hf O O Hf Hf O O O Hf Hf O O O O O O O Hf O Hf Hf Hf O O O O O O O Hf O O Hf O O Hf O Hf O O O Hf Hf O Hf O O O O O O O O Hf Hf O Ga O O O O Te Te O O O Te O O Te O O O O O Te Ga Te O", "tags": "10011101101011011000001010011010111000100000101001110010001011000011011122122111111212222111221121222212211112121222111122112111111121211222212111111111111111111111111", "positions_angstrom": [[6.311, 1.58, 12.012], [8.244, 7.063, 5.249], [1.873, 1.411, 7.068], [1.835, 1.583, 17.458], [3.13, 2.593, 17.548], [3.589, 3.996, 10.627], [1.326, 9.439, 7.337], [7.19, 5.076, 13.008], [9.734, 2.661, 9.671], [7.905, 9.722, 8.544], [5.689, 2.878, 16.984], [9.821, 8.393, 6.527], [8.909, 7.292, 10.743], [2.08, 0.547, 16.247], [4.308, 3.884, 6.457], [1.264, 8.29, 11.987], [5.934, 3.024, 9.89], [9.495, 9.501, 8.874], [7.973, 9.884, 5.334], [5.726, 4.216, 5.734], [7.394, 2.097, 5.601], [3.8, 10.243, 7.562], [10.08, 10.16, 14.792], [7.485, 3.846, 7.65], [7.222, 5.816, 9.302], [7.238, 3.66, 6.038], [0.405, 1.994, 6.817], [0.5, 2.324, 10.605], [6.72, 1.744, 14.67], [1.698, 5.361, 7.804], [9.37, 2.706, 17.607], [2.68, 9.256, 8.185], [7.386, 3.918, 11.896], [2.481, 8.128, 10.937], [8.367, 2.025, 10.293], [7.784, 0.582, 7.663], [1.443, 4.853, 6.273], [3.001, 4.612, 5.763], [0.412, 2.351, 17.281], [8.394, 4.509, 5.259], [8.338, 4.94, 8.508], [3.43, 1.327, 7.458], [1.965, 6.646, 8.743], [0.536, 7.417, 8.8], [6.951, 0.875, 13.364], [4.382, 4.26, 8.061], [9.401, 4.251, 9.525], [0.031, 8.687, 7.93], [7.431, 8.528, 7.506], [2.415, 9.362, 9.822], [0.597, 0.734, 12.669], [1.919, 7.415, 18.738], [0.649, 3.451, 6.181], [0.347, 5.81, 5.47], [7.083, 9.512, 9.89], [4.195, 2.248, 6.37], [9.213, 5.822, 5.785], [9.158, 5.789, 7.412], [7.034, 2.633, 10.992], [9.852, 1.128, 5.937], [9.887, 6.029, 17.025], [1.416, 1.832, 11.833], [8.248, 0.815, 6.11], [3.086, 7.684, 8.124], [8.273, 8.459, 6.09], [10.147, 2.132, 8.213], [4.609, 5.712, 14.484], [4.421, 3.326, 9.401], [3.798, 1.894, 8.93], [9.813, 10.464, 13.228], [3.901, 8.361, 11.708], [6.833, 6.465, 12.245], [9.26, 0.996, 22.475], [5.336, 9.833, 23.176], [9.699, 5.907, 20.476], [4.062, 2.69, 24.374], [5.535, 6.154, 22.863], [9.23, 9.957, 20.59], [9.536, 7.887, 22.043], [2.479, 4.098, 20.631], [10.316, 7.499, 14.452], [2.035, 6.246, 21.228], [9.35, 9.068, 12.512], [2.956, 7.716, 24.12], [5.903, 4.802, 13.995], [1.168, 4.366, 22.681], [5.429, 2.62, 22.833], [7.889, 0.954, 24.012], [0.498, 6.362, 22.663], [1.79, 3.234, 12.653], [4.651, 7.43, 19.656], [2.435, 0.746, 20.686], [2.715, 4.369, 23.983], [3.516, 9.671, 24.569], [9.018, 3.787, 22.146], [7.356, 6.621, 21.901], [0.097, 2.564, 22.94], [5.136, 2.686, 18.979], [6.135, 8.102, 23.665], [6.984, 5.941, 24.361], [3.922, 4.273, 22.338], [6.45, 4.339, 22.456], [7.193, 6.112, 19.42], [8.85, 9.474, 23.974], [1.261, 8.311, 23.211], [8.402, 5.336, 15.93], [1.311, 2.456, 21.143], [5.629, 9.32, 19.233], [6.738, 1.164, 16.595], [8.11, 7.575, 23.535], [6.697, 5.552, 16.807], [9.258, 2.623, 24.493], [1.429, 9.494, 20.961], [1.584, 2.699, 24.546], [1.686, 6.125, 24.424], [1.24, 0.707, 23.005], [7.737, 9.155, 18.618], [8.15, 4.44, 20.377], [2.417, 6.614, 10.308], [5.575, 8.123, 17.405], [10.347, 9.804, 22.412], [3.989, 7.743, 22.462], [6.663, 3.117, 20.104], [5.498, 6.131, 18.256], [6.273, 0.01, 24.751], [5.995, 8.648, 15.512], [2.918, 1.269, 11.561], [4.435, 4.645, 19.071], [5.095, 10.449, 15.946], [2.823, 7.962, 20.359], [0.377, 6.152, 18.749], [7.675, 9.897, 15.854], [8.022, 4.267, 23.859], [3.696, 2.437, 14.672], [6.553, 0.892, 22.447], [1.483, 4.545, 19.07], [5.752, 0.73, 18.486], [6.783, 2.706, 24.342], [9.414, 5.999, 23.871], [3.939, 0.894, 22.498], [4.14, 5.982, 24.382], [8.202, 7.729, 20.359], [2.815, 1.09, 24.144], [3.729, 2.395, 20.362], [3.525, 0.638, 15.191], [9.209, 3.65, 18.927], [8.678, 3.407, 16.335], [7.817, 7.516, 15.308], [9.847, 7.99, 19.059], [9.515, 9.883, 18.743], [3.685, 3.474, 12.578], [3.893, 9.852, 20.159], [4.911, 7.279, 14.548], [4.088, 5.202, 15.945], [7.043, 7.347, 10.497], [8.521, 0.873, 13.016], [8.471, 1.328, 17.794], [4.372, 10.218, 12.12], [3.384, 10.09, 13.684], [6.13, 9.919, 13.383], [6.592, 8.959, 20.94], [8.5, 5.18, 13.913], [1.736, 0.789, 18.863], [9.333, 8.646, 15.741], [4.086, 3.401, 16.182], [10.141, 7.329, 12.475], [3.474, 5.246, 13.339]]}, "structure_after_r2SCAN": {"cell_angstrom": [10.5, 10.5, 30.0], "elements": "O O O Si O O O Si Si Si O O O O Si O O O O O O O O O O Si Si O O O Si Si O Si O O Si O O O Si Si Si O Si O O Si O O O O O O O O Si O Si O O Si Si O Si O Si Si O Si O O O Hf O O Hf O O Hf O O O Hf O O Hf Hf Hf O O Hf Hf O O O Hf Hf O O O O O O O Hf O Hf Hf Hf O O O O O O O Hf O O Hf O O Hf O Hf O O O Hf Hf O Hf O O O O O O O O Hf Hf O Ga O O O O Te Te O O O Te O O Te O O O O O Te Ga Te O", "tags": "10011101101011011000001010011010111000100000101001110010001011000011011122122111111212222111221121222212211112121222111122112111111121211222212111111111111111111111111", "positions_angstrom": [[6.283, 1.645, 12.038], [8.244, 7.063, 5.249], [1.873, 1.411, 7.068], [1.8, 1.686, 17.507], [3.078, 2.714, 17.59], [3.618, 3.999, 10.646], [1.326, 9.439, 7.337], [7.184, 5.143, 13.022], [9.739, 2.669, 9.674], [7.905, 9.722, 8.544], [5.655, 2.979, 17.032], [9.821, 8.393, 6.527], [8.853, 7.407, 10.736], [2.054, 0.649, 16.299], [4.308, 3.884, 6.457], [1.143, 8.342, 11.923], [5.948, 3.029, 9.874], [9.495, 9.501, 8.874], [7.973, 9.884, 5.334], [5.726, 4.216, 5.734], [7.394, 2.097, 5.601], [3.8, 10.243, 7.562], [10.023, 10.251, 14.831], [7.485, 3.846, 7.65], [7.248, 5.836, 9.306], [7.238, 3.66, 6.038], [0.405, 1.994, 6.817], [0.519, 2.346, 10.596], [6.64, 1.845, 14.712], [1.698, 5.361, 7.804], [9.323, 2.8, 17.649], [2.68, 9.256, 8.185], [7.338, 3.991, 11.896], [2.413, 8.15, 10.943], [8.373, 2.064, 10.334], [7.784, 0.582, 7.663], [1.443, 4.853, 6.273], [3.001, 4.612, 5.763], [0.363, 2.43, 17.339], [8.394, 4.509, 5.259], [8.338, 4.94, 8.508], [3.43, 1.327, 7.458], [1.965, 6.646, 8.743], [0.536, 7.417, 8.8], [6.896, 0.966, 13.414], [4.382, 4.26, 8.061], [9.411, 4.257, 9.517], [0.031, 8.687, 7.93], [7.431, 8.528, 7.506], [2.403, 9.367, 9.814], [0.539, 0.815, 12.707], [1.88, 7.506, 18.812], [0.649, 3.451, 6.181], [0.347, 5.81, 5.47], [7.067, 9.502, 9.879], [4.195, 2.248, 6.37], [9.213, 5.822, 5.785], [9.158, 5.789, 7.412], [7.026, 2.677, 11.014], [9.852, 1.128, 5.937], [9.864, 6.12, 17.064], [1.41, 1.838, 11.838], [8.248, 0.815, 6.11], [3.086, 7.684, 8.124], [8.273, 8.459, 6.09], [10.147, 2.132, 8.213], [4.598, 5.799, 14.502], [4.43, 3.323, 9.404], [3.798, 1.894, 8.93], [9.749, 10.563, 13.272], [3.774, 8.414, 11.799], [6.862, 6.552, 12.276], [9.225, 1.088, 22.532], [5.302, 9.925, 23.233], [9.664, 6.001, 20.527], [4.028, 2.782, 24.43], [5.501, 6.245, 22.92], [9.224, 10.065, 20.633], [9.495, 7.988, 22.095], [2.44, 4.184, 20.69], [10.243, 7.627, 14.465], [2.014, 6.34, 21.304], [9.269, 9.181, 12.537], [2.921, 7.808, 24.177], [5.895, 4.896, 14.016], [1.133, 4.458, 22.737], [5.395, 2.712, 22.89], [7.855, 1.045, 24.068], [0.464, 6.454, 22.72], [1.83, 3.233, 12.64], [4.619, 7.533, 19.689], [2.409, 0.834, 20.74], [2.681, 4.461, 24.04], [3.482, 9.763, 24.625], [8.986, 3.881, 22.2], [7.327, 6.704, 21.96], [0.063, 2.656, 22.997], [5.106, 2.781, 19.033], [6.1, 8.194, 23.722], [6.95, 6.033, 24.417], [3.887, 4.365, 22.394], [6.416, 4.431, 22.513], [7.152, 6.204, 19.482], [8.815, 9.566, 24.03], [1.227, 8.403, 23.267], [8.387, 5.436, 15.95], [1.288, 2.545, 21.21], [5.593, 9.418, 19.282], [6.694, 1.265, 16.638], [8.076, 7.667, 23.592], [6.702, 5.647, 16.859], [9.224, 2.715, 24.55], [1.406, 9.582, 21.018], [1.55, 2.791, 24.602], [1.652, 6.216, 24.481], [1.205, 0.799, 23.062], [7.7, 9.264, 18.694], [8.111, 4.532, 20.432], [2.4, 6.633, 10.315], [5.555, 8.221, 17.436], [10.312, 9.895, 22.468], [3.955, 7.835, 22.518], [6.617, 3.22, 20.174], [5.481, 6.236, 18.284], [6.239, 0.102, 24.808], [5.952, 8.75, 15.534], [2.866, 1.178, 11.544], [4.416, 4.742, 19.087], [5.052, 10.547, 16.004], [2.8, 8.057, 20.42], [0.341, 6.249, 18.798], [7.634, 9.988, 15.909], [7.987, 4.359, 23.915], [3.671, 2.54, 14.712], [6.518, 0.984, 22.503], [1.435, 4.639, 19.145], [5.706, 0.827, 18.53], [6.749, 2.798, 24.398], [9.38, 6.091, 23.928], [3.905, 0.986, 22.554], [4.106, 6.073, 24.439], [8.159, 7.814, 20.417], [2.78, 1.181, 24.201], [3.701, 2.484, 20.409], [3.496, 0.744, 15.235], [9.155, 3.742, 18.972], [8.646, 3.507, 16.374], [7.778, 7.614, 15.333], [9.796, 8.083, 19.094], [9.477, 9.969, 18.795], [3.701, 3.542, 12.61], [3.869, 9.951, 20.219], [4.888, 7.366, 14.558], [4.076, 5.298, 15.962], [7.003, 7.367, 10.482], [8.473, 0.999, 13.094], [8.427, 1.424, 17.845], [4.3, 10.254, 12.151], [3.357, 10.183, 13.74], [6.107, 10.005, 13.458], [6.552, 9.037, 20.998], [8.494, 5.23, 13.93], [1.716, 0.896, 18.916], [9.289, 8.743, 15.776], [4.053, 3.504, 16.23], [10.032, 7.443, 12.49], [3.474, 5.301, 13.345]]}, "run_times": ["melt and quench of 2 cells with the learned potential PET-MAD, 64 runs (167 atoms): 2,304 to 5,700 s each on 4 vCPUs (AMD EPYC, Intel Xeon).", "r²SCAN relaxation, 128 runs (167 atoms): 124 to 1,288 s each on 16 vCPUs (AMD EPYC, Intel Xeon).", "HSE06 single point, 3 runs (167 atoms): 437 to 602 s each on 16 vCPUs (AMD EPYC)."]}